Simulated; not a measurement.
{"formula": "Si", "space_group": "Fd-3m", "property": "point defect", "of": {"defect": "interstitial N"}, "method": {"name": "r²SCAN supercell at one k-point, searched from several starting structures in PBEsol, corrected for its size, and set against HSE06's band edges, with the energies of the states that are stable or nearly so from a larger supercell of 128 atoms", "program": "VASP 6.6.1, with our DFT code for the band edges and the permittivity, and pydefect 0.10.1 for the correction", "known_error": "This sort of defect wasn't checked systematically, but donors' levels deeper than 0.1 eV were 0.4 eV from measured ones on average, and anion vacancies' 0.6 eV; formation energies were 0.5 eV off for Schottky and Frenkel pairs, nearly all in halides, and a like calculation of neutral oxygen vacancies was 0.8 eV off; those tests had no larger supercell."}, "notes": ["N₂ is taken as no richer than at 1000 K and 1 bar, and all else is at 0 K.", "Each charge's spin was chosen at a k-point that splits degenerate levels, and in PBEsol unless another came close there, so a higher one may be the true one. Only its likeliest places were calculated, so a lower one may have been missed. Only the nearest neighbours are listed, so longer bonds may be left out."], "caution": "Some of these results are doubtful; see the notes after them.", "values": {"host_band_gap_eV": 1.15, "stable_charges": [1, 0, -1], "transition_levels": [{"charges": "+1/0", "above_valence_band_eV": 0.53, "below_conduction_band_eV": 0.62}, {"charges": "0/-1", "above_valence_band_eV": 0.93, "below_conduction_band_eV": 0.22}], "formation_energy_with_fermi_level_at_valence_band_top_eV": {"+1": 2.77, "0": 3.3, "-1": 4.22}, "formation_energy_with_fermi_level_in_mid_gap_eV": 3.3, "growth_for_these_energies": {"favours_the_defect": "most", "chemical_potentials_from_elements_at_0_K_eV": {"N": -2.25}, "in_equilibrium_with": ["solid Si₃N₄ from the Materials Project"]}, "unpaired_electrons": {"+1": 0, "0": 1, "-1": 0}, "capture_of_a_carrier": {"charge_before": 1, "captures": "electron", "zero_phonon_line_eV": 0.62, "relaxation_energy_eV": 0.28, "mean_phonon_energy_meV": 21, "huang_rhys_factor": 13.3, "classical_barrier_to_nonradiative_capture_eV": 0.1, "emission_peak_if_radiative_eV": 0.34, "emission_width_at_300_K_eV": 0.29}}, "measured": ["Measured on Si (Fd-3m): defect level below the conduction band 0.142 eV (for N, donor, ion implanted at 625 C, possibly interstitial N).", "Measured on Si (Fd-3m): defect level below the conduction band 0.142 eV (for N, donor, implanted at 625 C, possibly interstitial N)."], "structure": {"origin_choice": 2, "cell": {"a": 5.444}, "sites": [["Si", "8a", 0.125, 0.125, 0.125]], "relaxed_in": "r²SCAN", "starting_structure": "a measured one from the Crystallography Open Database"}, "ground_state": {"method": "r²SCAN", "program": "our DFT code", "energy_above_hull_meV_per_atom": 0, "magnetic_order": "none"}, "notes_on_the_results": {"notes": ["Charges from +1 to −3 were calculated, in a supercell of 54 atoms whose images lie 11.5 Å apart. There, at one mean-value k-point, away from Γ, VASP relaxed 16 defect structures with PBEsol, and then, with r²SCAN, the best at each charge that the defect held. A relaxation stops, often at its first step in the second functional, once it is predicted to gain under 4 meV more in the first or 8 meV in the second, and that gain is counted. One that runs out of steps may have up to 50 meV left. The size correction (after Kumagai and Oba) uses a static permittivity of 11.7.", "Aligned by the mean electrostatic potential, HSE06's valence-band top lies 0.27 eV below r²SCAN's, and its conduction-band bottom 0.09 eV above r²SCAN's, whose gap is 0.79 eV with the supercell's settings. Unless it is said below, a deep level stays put while those edges move, so its depth changes by that edge's shift.", "With r²SCAN, VASP also relaxed the states that are stable or nearly so in a larger supercell, of 128 atoms whose images lie 15.4 Å apart, and corrected them likewise. That changed their energies by +0.10 eV at +1, +0.10 eV at 0 and +0.16 eV at −1. The results include those changes, while the structures, the relaxation that follows a capture and any other state's energy are the first cell's. Counting from the valence-band top, the first cell alone gave (+1/0) at 0.52 eV; (0/−1) at 0.87 eV. A still larger cell might move the formation energy by up to as much again, either way.", "At a charge of −1, it has 3 Si at 1.73 to 1.84 Å. At a charge of 0, with one unpaired electron and 39% of the atoms' spin on one Si, it has 3 Si at 1.73 to 1.77 Å, and one Si atom has moved 0.7 Å away from it. At a charge of +1, it has 3 Si at 1.71 to 1.77 Å.", "From its element at 0 K, whatever else that would form, it costs 2.24 eV less.", "At a charge of +1 the defect can capture an electron from the conduction-band bottom, which frees 0.62 eV. The atoms then move, by 2.4 amu^½ Å in mass-weighted distance, and give 0.28 eV to phonons, so the emission peaks at 0.34 eV. By the forces that set off that motion, the phonons' mean energy is 21 meV, and so the Huang–Rhys factor is 13. That makes the band 0.18 eV wide at half its height in the cold, and 0.29 eV at 300 K. The two states' parabolas cross 0.10 eV up, which is the classical barrier to capture without light. Any error in HSE06's gap passes into these energies. Stiff modes rule the phonons' mean energy, so the Huang–Rhys factor is a lower bound. In our tests in GaN, this method's emission peaks were 0.15 to 0.9 eV too low.", "With the Fermi level at the valence-band top, the formation energy is 8.32 eV at a charge of −2 and 9.93 eV at −3. By these runs those charges are never stable, and in a larger cell the defect may not keep them.", "The functionals r²SCAN, HSE06 and DD-RSH-CAM agree that this defect can turn positive (a donor level) or negative (an acceptor level), and that it is stable at a charge of +1, 0 and −1. A level counts here however deep it is, and needn't dope the crystal. Of the levels that can be compared, (+1/0) differs most: r²SCAN, HSE06 and DD-RSH-CAM put it 46%, 52% and 53% of the way up their gaps, and differ by 7% of the gap. These results aren't independent: each hybrid starts from r²SCAN's structures and spins and tries no other charge, and r²SCAN takes HSE06's band edges.", "Across a series of dopants between the atoms in this crystal, r²SCAN, HSE06 and DD-RSH-CAM mostly agree on the trend of the levels that all three give as values. Among 7 dopants, 17 pairs of those levels have the same charges and lie at least 5% of the gap apart in some functional, and all three put 15 of these pairs in the same order. That leaves out any level that one of them doesn't settle, on which they may agree less. On whether a dopant can turn positive, negative, both or neither anywhere in the gap, they agree for 14 of the 14 whose stable charges all three give.", "The remaining notes are on the crystal's structure and ground state.", "At its size, the gap in r²SCAN is typically 20 to 40% too narrow, by our tests, and can be under half the real one."]}, "run_times": {"this_property": ["Our DFT code, r²SCAN single point (2 atoms, 6×6×6 k-mesh): 5 s on 4 vCPUs (Intel Xeon).", "Our DFT code, HSE06 single point with band energies (2 atoms, 7×7×7 k-mesh, bands at 3 k-points): 4 s on 16 vCPUs (Intel Xeon).", "Our DFT code, r²SCAN single point with band energies (2 atoms, 432 k-points, bands at 4 k-points): 5 s on 4 vCPUs (Intel Xeon).", "Our DFT code, r²SCAN DFPT Γ-point phonons, permittivity and Born charges with their ground state (2 atoms, 7×7×7 k-mesh, 12×12×12 k-mesh for the density and further k-points of its own for the field's response): 14 s on 4 vCPUs (Intel Xeon).", "pydefect, finite-size charge corrections, 21 runs: 1 to 5 s each on 4 vCPUs (AMD EPYC), summing to 57 s.", "Its runs, timed or not, include those on the perfect crystal, and any on an element, but not those behind its hull of competing phases."]}}